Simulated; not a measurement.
{"formula": "LiMn5Cl12", "space_group": "C2/m", "property": "orbital make-up of the electronic states", "method": {"name": "r²SCAN+U+rVV10 (U = 1.7 eV on Mn), with Löwdin's projections of the states", "program": "our DFT code", "known_error": "In our tests on eleven compounds of Cr to Ni, VASP's U, which acts on other orbitals than our DFT code's, gave the d states 1 to 9 points more of the valence edge, in one made the lowest empty state another band's, and moved the d states' centre up by up to 0.4 eV and the anion's p down by up to 0.6 in the five where those were compared, while another choice of orbitals often changes a share by 10 to 60% of itself."}, "notes": ["Our DFT code projects the states on free atoms' orbitals, made orthogonal by Löwdin's method, and our own script averages over energy, so counts and shares are approximate.", "A shell's centre is the mean energy of the middle 80% of its filled states, over all its element's atoms, and its marks are the means around their 10% and 90% points. Its count includes its share of the bonds, so a formally empty shell has one too.", "Energies are from the valence-band top, and states are counted down to −12 eV, or −17 for Cl 3p. A shell may have gaps between its marks, so its centre is a mean and needn't be a level. Weight in a distant band can pull a mark far out, and the centre too.", "The U lowers the filled states of the shell that it acts on and raises the empty ones, so these figures depend on its size.", "The shares of the highest filled and the lowest empty state are means over any states that are degenerate with them. Those within 0.3 eV can differ, since a flatter band nearby can outweigh that state.", "The rest of the states lies in shells that aren't named, such as most elements' outer s, or in no orbital, as between the atoms. Most metals' empty p shells aren't projected on, so their neighbours' counts and shares take in part of that weight.", "The remaining notes are on the crystal's structure and ground state.", "In our tests on five chlorides and bromides, the gap in r²SCAN with a U was up to 1.5 eV too narrow.", "r²SCAN+U+rVV10 can choose the wrong magnetic order, or give one to a crystal that really has none."], "caution": "The crystal's structure or ground state is in some doubt; see the notes after the results.", "values": {"filled_shells": {"Mn 3d": {"electrons_per_atom": 5.2, "centre_eV": -3.19, "lower_mark_eV": -4.6, "upper_mark_eV": -1.0}, "Cl 3p": {"electrons_per_atom": 5.6, "centre_eV": -2.7, "lower_mark_eV": -4.4, "upper_mark_eV": -1.0}}, "shares_within_0.3_eV_of_the_valence_band_top_percent": {"Cl 3p": 66, "Mn 3d": 33, "the rest": 1}, "shares_within_0.3_eV_of_the_conduction_band_bottom_percent": {"Cl 3p": 64, "Mn 3d": 35, "the rest": 1}, "shares_of_the_highest_filled_state_percent": {"Cl 3p": 65, "Mn 3d": 33, "the rest": 2}, "shares_of_the_lowest_empty_state_percent": {"Cl 3p": 63, "Mn 3d": 36, "the rest": 2}, "other_spins_edge_below_the_valence_band_top_eV": 1.08, "other_spins_edge_above_the_conduction_band_bottom_eV": 3.51, "top_and_bottom_have_opposite_spins": false}, "structure": {"cell": {"a": 6.29, "b": 11.016, "c": 11.766, "beta": 80.36}, "sites": [["Li", "2a", 0, 0, 0], ["Mn", "2d", 0, 0.5, 0.5], ["Mn", "4g", 0, 0.3355, 0], ["Mn", "4h", 0, 0.1665, 0.5], ["Cl", "4i", 0.1279, 0, 0.6218], ["Cl", "4i", 0.3028, 0, 0.1188], ["Cl", "8j", 0.1281, 0.3333, 0.6212], ["Cl", "8j", 0.2162, 0.1716, 0.8838]], "relaxed_in": "r²SCAN+U+rVV10 (U = 1.7 eV on Mn)", "starting_structure": "a guess, made by putting other elements into another crystal's structure, and relaxing or resizing it with learned potentials"}, "ground_state": {"method": "r²SCAN+U+rVV10", "program": "our DFT code", "energy_above_hull_meV_per_atom": 9, "magnetic_order": "ferromagnetic", "kind_of_order_is_decided_in_this_method": false}, "notes_on_the_results": {"notes": ["The remaining notes are on the crystal's structure and ground state.", "The magnetic order is undecided, since the lowest states are too close to rank with confidence.", "A distortion to a lower symmetry strains the crystal by up to 1.4% and shifts atoms by up to 0.06 Å, which is averaged out in the structure that is given.", "The electrons with a U may settle in several states, and this is the lowest that a search found in this cell."]}, "run_times": {"this_property": ["Our DFT code, r²SCAN+U+rVV10 single point with density of states (36 atoms, 72 k-points, 225-point k-mesh for the density of states, spin-polarised): 5.1 min on 16 vCPUs (AMD EPYC)."]}}